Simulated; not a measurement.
{"formula": "Ga5As3S3", "space_group": "Pmm2", "property": "point defect", "of": {"defect": "F on S's site", "site": ["S", "1b", 0, 0.5, 0.7964]}, "method": {"name": "r²SCAN supercell at one k-point, searched from several starting structures in PBEsol, corrected for its size, and set against HSE06's band edges", "program": "VASP 6.6.1, with our DFT code for the band edges and the permittivity, and pydefect 0.10.1 for the correction"}, "notes": ["Only the nearest neighbours are listed, so longer bonds may be left out.", "The remaining notes are on the crystal's structure and ground state.", "The gap in r²SCAN is typically 20 to 30% too narrow, by our tests."], "caution": "Some of these results are doubtful; see the notes after them.", "values": {"host_band_gap_eV": 1.71, "stable_charges": [1, -1], "transition_levels": [{"charges": "+1/-1", "above_valence_band_eV": 1.33, "below_conduction_band_eV": 0.38}], "formation_energy_with_fermi_level_at_valence_band_top_eV": {"+1": -0.19, "-1": 2.48, "-2": 4.52}, "formation_energy_with_fermi_level_in_mid_gap_eV": 0.67, "growth_for_these_energies": {"favours_the_defect": "most", "chemical_potentials_from_elements_at_0_K_eV": {"F": -3.67, "S": -0.95}, "in_equilibrium_with": ["the phases into which the crystal would decompose, in its place", "solid Ga₂S₃ from the Materials Project", "solid GaF₃ from the Materials Project", "solid GaS from the Materials Project"]}}, "structure": {"cell": {"a": 3.884, "b": 11.606, "c": 5.577}, "sites": [["Ga", "1a", 0, 0, 0], ["Ga", "2g", 0, 0.3454, 0.0274], ["Ga", "2h", 0.5, 0.1748, 0.5042], ["As", "1c", 0.5, 0, 0.2597], ["As", "2g", 0, 0.1767, 0.7627], ["S", "1b", 0, 0.5, 0.7964], ["S", "2h", 0.5, 0.3401, 0.2738]], "relaxed_in": "r²SCAN", "starting_structure": "a calculated one, made by putting other elements into a structure from the Materials Project or the Crystallography Open Database and relaxing it with the learned potential PET-OMat"}, "ground_state": {"method": "r²SCAN", "program": "our DFT code", "energy_above_hull_meV_per_atom": 20, "magnetic_order": "none"}, "notes_on_the_results": {"notes": ["Charges from +1 to −3 were calculated, in a supercell of 55 atoms whose images lie 9.6 Å apart. There, at one mean-value k-point, away from Γ, VASP relaxed 20 defect structures with PBEsol, and then, with r²SCAN, the best at each charge that the defect held. A relaxation stops, often at its first step in the second functional, once it is predicted to gain under 4 meV more in the first or 8 meV in the second, and that gain is counted. One that runs out of steps may have up to 50 meV left. The size correction (after Kumagai and Oba) uses a static permittivity of 10.2 to 12.7 by axis. Of two sites it is on the one that is lowest at a charge of +1, by 0.81 eV in PBEsol. Its other charges were started only there, and on another site its levels may differ.", "Aligned by the mean electrostatic potential, HSE06's valence-band top lies 0.19 eV below r²SCAN's, and its conduction-band bottom 0.23 eV above r²SCAN's, whose gap is 1.29 eV with the supercell's settings. Unless it is said below, a deep level stays put while those edges move, so its depth changes by that edge's shift.", "The level (+1/−1) takes more than one electron at once (negative U), and there the charge 0 lies 0.18 eV higher with its electron self-trapped (and its self-interaction taken out).", "At a charge of +1, it has 2 Ga at 1.96 Å, where S had 2 Ga at 2.21 Å, and lies 0.9 Å off the site. At a charge of −1, it has 1 Ga at 1.83 Å, where S had 2 Ga at 2.21 Å (of which 1 Ga is now 3.04 Å away), and lies 1.1 Å off the site.", "These energies put the crystal 20 meV per atom above its competing phases of other formulas, which is within the functional's error, so it is taken as level with them, which narrows the chemical potentials' range or fixes them.", "The following capture's numbers are only for information, and aren't settled, since one of its two states is never stable. At a charge of 0 the defect can capture a hole from the valence-band top, which frees 1.51 eV. The atoms then move, by 3.7 amu^½ Å in mass-weighted distance, and give 0.62 eV to phonons, so the emission peaks at 0.89 eV. Of that relaxation, 0.06 eV is the correction for the cell's size, mostly for the ions' polarisation beyond it. The motion and its forces are only those within the cell. By the forces that set off that motion, the phonons' mean energy is 30 meV, and so the Huang–Rhys factor is 20. That makes the band 0.32 eV wide at half its height in the cold, and 0.45 eV at 300 K. The two states' parabolas cross 0.32 eV up, which is the classical barrier to capture without light. Any error in HSE06's gap passes into these energies. This capture is at the level (+1/0), 1.51 eV above the valence-band top and 0.20 eV below the conduction-band bottom. That isn't among the levels above, since the state at a charge of 0 misses being stable by 0.18 eV where it comes nearest. In that state the electron traps itself. 37% of its orbital is on one Ga, with 11% on one As and 19% in all on two S nearby. The Ga's bond to F, of 1.96 Å, lengthens by 0.12 Å, its 2 bonds to S, of 2.33 Å, lengthen by 0.17 Å, and its bond to As, of 2.46 Å, lengthens by 0.12 Å.", "With the Fermi level at the valence-band top, the formation energy is 1.32 eV at a charge of 0 and 7.06 eV at −3. By these runs those charges are never stable, and in a larger cell the defect may not keep −3.", "F₂ is taken as no richer than at 1000 K and 1 bar, and all else is at 0 K. With the Fermi level less than 0.19 eV above the valence-band top its energy is below zero, so it would form until it had pushed the Fermi level back."], "on_the_method": {"known_error": "Twenty donors' levels were 0.15 eV from measured ones on average, but the seven deeper than 0.1 eV were 0.4 off and the worst 1.4; formation energies were 0.5 eV off for Schottky and Frenkel pairs, nearly all in halides, and a like calculation of neutral oxygen vacancies was 0.8 eV off."}}, "run_times": {"this_property": ["Our DFT code, r²SCAN single point (11 atoms, 32 k-points): 12 s on 4 vCPUs (Intel Xeon).", "Our DFT code, HSE06 single point with band energies (11 atoms, 64 k-points, bands at 4 k-points): 1.8 min on 16 vCPUs (AMD EPYC).", "Our DFT code, r²SCAN single point with band energies (11 atoms, 72 k-points, bands at 4 k-points): 20 s on 4 vCPUs (Intel Xeon).", "Our DFT code, r²SCAN DFPT Γ-point phonons, permittivity and Born charges with their ground state (11 atoms, 100 k-points, further k-points of its own for the field's response): 2.2 min on 16 vCPUs (Intel Xeon).", "pydefect, finite-size charge corrections, 24 runs: 2 to 4 s each on 4 vCPUs (AMD EPYC), summing to 72 s.", "Its runs, timed or not, include those on the perfect crystal, and any on an element, but not those behind its hull of competing phases."]}}